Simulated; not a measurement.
{"formula": "Cs2NaMoBr6", "space_group": "Fm-3m", "property": "electric field gradients and quadrupole couplings", "method": {"name": "r²SCAN+U+rVV10 (U = 2.7 eV on Mo)", "program": "dft", "known_error": "In our tests on 74 crystals, none a known magnet or with a U, 83 quadrupole couplings lay typically 10% from the measured ones, but small ones can be far off, and in four salts with nearly degenerate d orbitals Fe's Mössbauer splittings were mostly 1.6 to 3 times too large."}, "notes": ["The gradients are for atoms at rest. Vzz is the tensor's principal value of largest size. A coupling is the size of eQVzz/h, for the isotope's tabulated quadrupole moment Q (Stone, IAEA, INDC(NDS)-0833, 2021).", "The gradients are those of the magnetic state, whose order, uneven filling of the orbitals or slight distortion can give a site a gradient or an asymmetry that the structure's symmetry forbids. Where it makes a site's atoms differ, the largest is given. An NQR line leaves out the hyperfine field of that order, which would split it.", "The remaining notes are on the crystal's structure and ground state.", "r²SCAN+U+rVV10 can choose the wrong magnetic order, or give one to a crystal that really has none."], "caution": "The crystal's structure or ground state is in some doubt; see the notes after the results.", "values": {"sites": {"Cs": {"Vzz_1e21_V_per_m2": 0.0}, "Na": {"Vzz_1e21_V_per_m2": 0.0}, "Mo": {"Vzz_1e21_V_per_m2": 0.0}, "Br": {"Vzz_1e21_V_per_m2": 24.4, "asymmetry": 0.0, "Vzz_axis": "along ⟨100⟩ (along its bonds to Mo and Na)", "isotope": "79Br", "quadrupole_coupling_size_MHz": 182, "highest_NQR_line_MHz": 91.1}}}, "structure": {"cell": {"a": 10.935}, "sites": [["Cs", "8c", 0.25, 0.25, 0.25], ["Na", "4a", 0, 0, 0], ["Mo", "4b", 0.5, 0.5, 0.5], ["Br", "24e", 0.2607, 0, 0]], "relaxed_in": "r²SCAN+U+rVV10 (U = 2.7 eV on Mo)", "starting_structure": "a calculated one from the Materials Project"}, "ground_state": {"method": "r²SCAN+U+rVV10", "program": "dft", "energy_above_hull_meV_per_atom": 0, "magnetic_order": "antiferromagnetic"}, "notes_on_the_results": {"notes": ["Among the atoms of Br, Vzz lies along 3 different directions.", "By Löwdin's projections, Br's p orbital along the axis of Vzz holds 1.70 electrons, and the two across it 1.88 each on average. These counts move charge from anions to cations, so they compare only between sites with like neighbours, and to about 0.03 electron. In our tests an imbalance of under 0.2 electron followed the gradient poorly.", "The remaining notes are on the crystal's structure and ground state.", "The gap in r²SCAN+U+rVV10 may be too narrow, but a U on Mo or W can also open a gap in a crystal that is really a metal."]}, "run_times": {"this_property": ["r²SCAN+U+rVV10 single point with electric field gradients (20 atoms, 64 k-points, spin-polarised): 21 s on 16 vCPUs (Intel Xeon).", "r²SCAN+U+rVV10 single point (20 atoms, 64 k-points, spin-polarised): 35 s on 16 vCPUs (Intel Xeon).", "Together these used 15 vCPU-minutes."]}}